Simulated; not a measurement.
{"formula": "La5Ag4Ga", "space_group": "P4/mmm", "property": "electric field gradients and quadrupole couplings", "method": {"name": "r²SCAN", "program": "dft", "known_error": "In our tests on 74 crystals, none a known magnet or with a U, 83 quadrupole couplings lay typically 10% from the measured ones, but small ones can be far off, and in four salts with nearly degenerate d orbitals Fe's Mössbauer splittings were mostly 1.6 to 3 times too large."}, "notes": ["The gradients are for atoms at rest. Vzz is the tensor's principal value of largest size. A coupling is the size of eQVzz/h, for the isotope's tabulated quadrupole moment Q (Stone, IAEA, INDC(NDS)-0833, 2021). A site's number counts its element's sites in the structure's order.", "The gradients are those of the magnetic state, whose order, uneven filling of the orbitals or slight distortion can give a site a gradient or an asymmetry that the structure's symmetry forbids. Where it makes a site's atoms differ, the largest is given. An NQR line leaves out the hyperfine field of that order, which would split it."], "caution": "Some of these results are doubtful; see the notes after them.", "structure": {"cell": {"a": 3.799, "c": 19.121}, "sites": [["La", "1a", 0, 0, 0], ["La", "2g", 0, 0, 0.201], ["La", "2g", 0, 0, 0.4034], ["Ag", "2h", 0.5, 0.5, 0.0999], ["Ag", "2h", 0.5, 0.5, 0.2995], ["Ga", "1d", 0.5, 0.5, 0.5]], "relaxed_in": "r²SCAN", "starting_structure": "a calculated one from the Alexandria database"}, "values": {"sites": {"La1": {"Vzz_1e21_V_per_m2": null}, "La2": {"Vzz_1e21_V_per_m2": -2.36, "asymmetry": 0.0, "isotope": "139La", "quadrupole_coupling_size_MHz": 11.7, "highest_NQR_line_MHz": 2.51}, "La3": {"Vzz_1e21_V_per_m2": 0.84, "asymmetry": 0.0, "isotope": "139La", "quadrupole_coupling_size_MHz": 4.18, "highest_NQR_line_MHz": 0.895}, "Ag1": {"Vzz_1e21_V_per_m2": -0.32, "asymmetry": 0.0}, "Ag2": {"Vzz_1e21_V_per_m2": 0.74, "asymmetry": 0.0}, "Ga": {"Vzz_1e21_V_per_m2": -4.1, "asymmetry": 0.0, "Vzz_axis": "along c", "isotope": "69Ga", "quadrupole_coupling_size_MHz": 17.0, "highest_NQR_line_MHz": 8.48}}}, "ground_state": {"method": "r²SCAN", "program": "dft", "energy_above_hull_meV_per_atom": 17, "magnetic_order": "ferromagnetic", "kind_of_order_is_decided_in_this_method": false}, "notes_on_the_results": {"notes": ["In 10²¹ V/m², Vzz comes out as −0.31 (asymmetry 0.00) at La1. That isn't given as a value, since it changes much with the k-points.", "By Löwdin's projections, Ga's p orbital along the axis of Vzz holds 0.87 electrons, and the two across it 0.68 each on average. These counts move charge from anions to cations, so they compare only between sites with like neighbours, and to about 0.03 electron. In our tests an imbalance of under 0.2 electron followed the gradient poorly.", "At La2, La3, Ag1 and Ag2, a coarser mesh of k-points may change the gradient by up to a quarter, or by 0.04 × 10²¹ V/m² where it is small.", "The remaining notes are on the crystal's structure and ground state.", "DFT often gives a metal weak moments that the real one lacks, so this one's may not be real."]}, "run_times": {"this_property": ["r²SCAN single point with electric field gradients, 2 runs (10 atoms, spin-polarised): 48 s (676 k-points) and 92 s (1,350 k-points) on 16 vCPUs (AMD EPYC).", "r²SCAN single point (10 atoms, 324 k-points, spin-polarised): 37 s on 16 vCPUs (AMD EPYC).", "Together these used 47 vCPU-minutes."]}}